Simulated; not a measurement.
{"formula": "Ba3Te2Se", "space_group": "Immm", "property": "band gap", "method": {"name": "HSE06, without phonons or spin–orbit coupling, but for the values that name the coupling", "program": "dft", "known_error": "In our tests on 150 semiconductors to which it gave 1 to 4 eV, HSE06 missed the measured gap by 0.3 eV on average, and was up to about 1 eV too narrow in ionic ones."}, "notes": ["The change that spin–orbit coupling makes to the gap is from HSE06 made self-consistent with it.", "In our tests on 16 gaps under 4 eV, HSE06 with the coupling was 0.2 eV narrower than measured on average, and it can be 1 eV narrower in an ionic crystal.", "Coordinates of k are in the reciprocal axes of the conventional cell."], "caution": "The crystal's structure or ground state is in some doubt; see the notes after the results.", "values": {"band_gap_eV": 2.35, "gap_type": "indirect", "valence_top_at": "Γ", "conduction_bottom_at": "zone-boundary point k = (0.5, 0, 0.5)", "least_direct_gap_eV": 2.64, "least_direct_gap_at": "zone-boundary point k = (0, 0, 1)", "band_gap_with_spin_orbit_eV": 2.1, "least_direct_gap_with_spin_orbit_eV": 2.5}, "structure": {"cell": {"a": 4.851, "b": 6.9, "c": 14.613}, "sites": [["Ba", "2a", 0, 0, 0], ["Ba", "4i", 0, 0, 0.3431], ["Te", "4j", 0.5, 0, 0.1692], ["Se", "2d", 0.5, 0, 0.5]], "relaxed_in": "r²SCAN+rVV10", "starting_structure": "a calculated one from the Alexandria database"}, "ground_state": {"method": "r²SCAN+rVV10", "program": "dft", "energy_above_hull_meV_per_atom": 17, "band_gap_eV": 1.94, "band_gap_with_spin_orbit_eV": 1.72, "magnetic_order": "none"}, "notes_on_the_results": {"notes": ["The remaining notes are on the crystal's structure and ground state.", "Another structure of this formula, one from OQMD in space group P-3m1, lies 5 meV per atom below the crystal."]}, "run_times": {"this_property": ["HSE06 single point with band energies, 3 runs (6 atoms): from 9 s (16 k-points, bands at 1 k-point) to 15 s (48 k-points, bands at 4 k-points) on 16 vCPUs (AMD EPYC), summing to 35 s.", "HSE06+SOC single point with band energies (6 atoms, 16 k-points, bands at 1 k-point): 39 s on 16 vCPUs (AMD EPYC).", "Together these used 20 vCPU-minutes."]}}